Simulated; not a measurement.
{"property": "adsorption energy", "adsorbate": "POCl3", "adsorbate_name": "phosphoryl chloride", "adsorbate_formula": "Cl3OP", "surface": "bare Cu(111)", "series": ["Adsorption of compounds of P on bare Cu(111), changing the ligands", "Adsorption of POCl3 on the metals, nitrides and oxides that meet in selective deposition, changing the surface"], "definition": "The energy of the slab with one adsorbate, less those of the relaxed clean slab and the free adsorbate, so that a negative one means binding. It has no zero-point, thermal or spin–orbit term.", "method": "Plane-wave PAW DFT, with a dipole correction and Gaussian smearing of 0.2 eV, extrapolated to none. r²SCAN+rVV10 relaxed the slabs at a cutoff of 570 eV with a shifted 2×2 mesh, and their energies are single points with a shifted 4×4 mesh. rev-vdW-DF2 and vdW-DF2 each relaxed the lowest structure and its references again, with no search of its own (so a looser form may be lower in it) and with the slab scaled to its own lattice, at 510 eV (570 for vdW-DF2). The free adsorbate is in a box, at Γ with 0.01 eV of smearing. The DFT code's cutoffs are the middle of a smooth edge, and its single points have its search for lower electronic states. The slab's runs have no spin.", "slab": "The slab was cut from the bulk crystal, with 4 atomic layers. The lowest 2 are held at the bulk's places. Its cell has 64 Cu, and one adsorbate on one side, which is 1.14 per nm².", "search": "The learned potential PET-MAD with D3 and another learned potential proposed poses from 208 starts and 48 further moves. DFT took a few steps in 13 trials, and went on to relax 7. The search was for the whole molecule, and didn't look for its reactions, whose products may lie much lower. Starts were put in contact, so a barrier may lie between the gas and a structure here.", "known_errors": "Against 16 measured energies of NH₃ and small organic molecules on Cu, Ag, Au and Pt, r²SCAN+rVV10 failed our check. It missed them by 0.22 eV on average (31% of their mean), always binding too strongly, and changes between like cases by 0.22 eV (42%). The other methods' errors in the energies were 11% in rev-vdW-DF2, 34% in vdW-DF2 and 55% in RPBE (4 cases). None of those adsorbates had Cl or P. Against the RPA on its own structures, on Cu, Ru, Mo and TiN, r²SCAN+rVV10 bound molecules more strongly by 0.42 eV on average (44%, in 38 cases), and atoms and radicals by 0.45 eV (12%, in 17). rev-vdW-DF2 did so by 21% and 13%. In 70 random cases, two searches that were at least as thorough as this one differed by over 0.05 eV in five (by up to 1.2 eV, or about 50%), and in a sixth only one of them found a minimum with the molecule whole. So a lower structure is missed in a few per cent or more. In 25 cases, 1.3 to 2 times the area moved the energy by 0.02 eV on average (1%), and 0.19 at most. On ten metallic faces two more held layers moved CO's and O's energies by 0.06 eV on average (2%), and by 0.13 at most.", "adsorption_energy_eV": {"r²SCAN+rVV10": -0.59, "rev-vdW-DF2": -0.42, "vdW-DF2": -0.38}, "agreement": "The 3 functionals agree on the sign. They span 0.21 eV, or 36% of r²SCAN+rVV10's value.", "lower_product_from_another_start": {"about": "So in r²SCAN+rVV10 the whole adsorbate is at best metastable. The barrier to this wasn't calculated and may be high, and other products may lie lower.", "binding": "It is split into Cl2OP (bonded to the surface's Cu) and Cl (bonded to the surface's Cu). Within the adsorbate 1 P–Cl bond opened.", "energy_from_the_same_zero_eV": {"r²SCAN+rVV10": -2.56, "rev-vdW-DF2": -2.15, "vdW-DF2": -1.79}}, "log10_of_the_desorption_rate_per_s": {"about": "Only an estimate, which takes the binding energy for the barrier. Its prefactor of 1e16 per second is assumed, and could be off by two or three powers of ten. Each 0.1 eV of error in the energy is about another, and r²SCAN+rVV10 mostly binds too strongly, so the true rate is probably higher, and may lie outside the range. A reaction may come first.", "150 °C": {"r²SCAN+rVV10": 9, "range_over_the_functionals": [9, 11]}, "300 °C": {"r²SCAN+rVV10": 11, "range_over_the_functionals": [11, 13]}}, "in_r²SCAN+rVV10": {"geometry": {"about": "A bond here is a distance within 0.4 Å of the sum of two covalent radii, or 0.3 Å with H.", "binding": "Its O is bonded to 1 Cu of the surface.", "bonds_to_the_surface": {"adsorbate O (which had bonds to 1 P) to surface Cu": {"ang": [2.2], "bond_index_ICOBI": [0.09]}}, "height_of_its_lowest_O_over_the_outermost_Cu_ang": 2.29, "its_most_changed_bonds_free_and_adsorbed_ang": {"P–O": [[1.451, 1.467]], "P–Cl": [[2.003, 1.993], [2.003, 1.994], [2.004, 2.001]]}, "largest_move_in_the_slab_but_for_H_ang": {"Cu": 0.09}, "shortest_distance_to_its_periodic_images_ang": 6.91}, "parts_of_the_energy_eV": {"straining_the_slab": 0.03, "straining_the_adsorbate": 0.02, "joining_the_two_in_those_shapes": -0.64}, "rVV10's_term_within_the_whole_eV": -0.38, "bader_charges_e": {"net_on_the_adsorbate's_atoms": -0.05, "at_its_closest_bonds_before_and_after": {"adsorbate O (which had bonds to 1 P)": [-1.42, -1.46], "surface Cu": [-0.03, 0.15]}}, "dipole_of_the_free_adsorbate_debye": 2.36, "work_function_clean_and_covered_eV": [4.93, 3.74], "d_band_centre_of_the_clean_site_from_the_fermi_level_eV": {"Cu": -2.6}, "vibrations": {"about": "Harmonic and unscaled. The slab is fixed but for atoms bonded to the adsorbate (unless 6.5 or more times as heavy as their partner), so some modes are partly the slab's. The zero-point change is with all of it fixed. The adsorbed list has only modes with over 12% of their kinetic energy on the adsorbate. Modes against the surface are rough, and those under 100 cm⁻¹ aren't listed.", "free_per_cm": [1324, 579, 576, 471, 328, 327, 262, 186, 185], "adsorbed_per_cm": [1235, 581, 574, 457, 331, 322, 257, 189, 182], "change_of_zero_point_energy_on_adsorption_eV": 0.01}, "other_relaxed_structures": [{"binding": "No atom of it is within bonding distance of the surface, and it has no ordinary hydrogen bond.", "energy_from_the_same_zero_eV": -0.48}], "structure": {"about": "In Å, from the slab's nearest atom, with z along the outward normal.", "cell_ang": [[10.07, 0.0, 0.0], [-5.035, 8.721, 0.0], [0.0, 0.0, 27.0]], "adsorbate": ["P 0.79 -0.44 3.25", "O -0.09 0.09 2.20", "Cl 0.97 -2.43 3.22", "Cl 0.15 0.00 5.09", "Cl 2.66 0.24 3.17"], "nearest_atoms_of_the_slab": ["Cu 0.00 0.00 0.00", "Cu 2.54 0.00 -0.11", "Cu -1.27 2.20 -0.10", "Cu 1.27 -2.20 -0.11", "Cu -2.54 0.00 -0.10", "Cu 1.27 2.20 -0.11", "Cu -1.27 -2.19 -0.11", "Cu 3.78 2.18 -0.09", "Cu 0.00 -4.36 -0.09", "Cu 5.04 0.00 -0.09"]}}, "as_the_other_functionals_relaxed_it": {"rev-vdW-DF2": {"lattice_longer_by_percent": 1.3, "bond_from_its_O_to_Cu_ang": 2.27}, "vdW-DF2": {"lattice_longer_by_percent": 5.4, "binding": "Its O is near enough to the surface's Cu for a long or partial bond.", "distance_from_its_O_to_Cu_ang": 2.53}}, "orbital_levels_from_the_vacuum_eV": {"about": "An empty level within 1.2 eV of the vacuum is left out.", "r²SCAN+rVV10": {"free_adsorbate": {"highest_filled": -8.3, "lowest_empty": -2.76}}}, "runs_below": "They are those on the slab with its adsorbate, and any that ran out of memory. The references' had like inputs, and are left out with their warnings. The first steps were stopped after six on purpose, which the DFT code can call a failure.", "run_times": ["relaxations with a learned potential, and not DFT (69 atoms): 19 s on one shared H100.", "search for poses with the learned potential PET-MAD-S 1.6.0 and D3 (69 atoms): 936 s on 16 vCPUs (AMD EPYC).", "r²SCAN+rVV10 first steps from several poses in the DFT code, 4 runs (69 atoms): 477 to 842 s each on 8 vCPUs (AMD EPYC, Intel Xeon).", "r²SCAN+rVV10 relaxation, 7 runs (69 atoms): 102 to 671 s each on 8 vCPUs (AMD EPYC).", "r²SCAN+rVV10 forces at displaced structures, for vibrations, in the DFT code (69 atoms): 3,000 s on 8 vCPUs (AMD EPYC).", "r²SCAN+rVV10 single point, 3 runs (69 atoms): 310 to 665 s each on 16 vCPUs (AMD EPYC, Intel Xeon).", "rev-vdW-DF2 relaxation, 2 runs (69 atoms): 118 to 256 s each on 8 vCPUs (AMD EPYC).", "rev-vdW-DF2 single point, 2 runs (69 atoms): 75 to 82 s each on 16 vCPUs (AMD EPYC).", "vdW-DF2 relaxation, 2 runs (69 atoms): 363 to 506 s each on 8 vCPUs (AMD EPYC).", "vdW-DF2 single point, 2 runs (69 atoms): 131 to 154 s each on 16 vCPUs (AMD EPYC, Intel Xeon)."]}